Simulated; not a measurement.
{"formula": "BiCrO4", "space_group": "Cmcm", "property": "refractive index and optical absorption", "method": {"name": "r²SCAN+U by independent particles, moved to HSE06's gap, without excitons, local fields, phonons or spin–orbit coupling", "program": "dft", "known_error": "We have no test on magnets, and in our tests on 54 other crystals with direct gaps over 1.2 eV, it missed the refractive index measured below the gap by 3% on average."}, "notes": ["The onsets share the error of HSE06's gap. In our tests on 44 magnetic insulators of 3d metals, HSE06 missed the measured gap, mostly an edge of absorption, by 0.7 eV on average, and was usually too wide.", "The remaining notes are on the crystal's structure and ground state.", "r²SCAN+U can choose the wrong magnetic order, or give one to a crystal that really has none."], "caution": "Some of these results are doubtful; see the notes after them.", "values": {"refractive_index_at_long_wavelengths": 2.22, "electronic_permittivity": 4.95, "refractive_index_at_589_nm": 2.34, "refractive_index_at_589_nm_by_polarisation": {"along a": 2.44, "along b": 2.39, "along c": 2.19}, "birefringence_at_long_wavelengths": 0.213, "birefringence_at_589_nm": 0.25, "abbe_number": null, "onset_of_direct_absorption_at_1_per_μm_eV": 2.42, "onset_above_band_gap_eV": 0.16, "onset_of_direct_absorption_at_10_per_μm_eV": 3.77, "direct_absorption_at_589_nm_per_μm": 0, "efficiency_of_an_ideal_solar_cell_0.5_μm_thick_by_direct_absorption_percent": 11.5}, "structure": {"cell": {"a": 7.343, "b": 6.756, "c": 7.308}, "sites": [["Bi", "4c", 0, 0.1004, 0.25], ["Cr", "4c", 0, 0.6427, 0.25], ["O", "8f", 0, 0.1792, 0.5778], ["O", "8g", 0.1895, 0.5096, 0.25]], "relaxed_in": "r²SCAN+U (U = 1 eV on Cr)", "starting_structure": "a calculated one from the Open Quantum Materials Database"}, "ground_state": {"method": "r²SCAN+U", "program": "dft", "energy_above_hull_meV_per_atom": 63, "magnetic_order": "antiferromagnetic"}, "notes_on_the_results": {"notes": ["Every transition is moved up by 1.41 eV, which makes the least direct gap 2.28 eV, as in HSE06. The band gap in HSE06 is 2.26 eV, and without phonons nothing is absorbed between the two.", "The transition across r²SCAN+U's least direct gap is forbidden or nearly so: its Kane energy 2|p|²/m is under 0.01 eV. No transition at that point up to 3.0 eV higher has a mean Kane energy of 1 eV.", "Some polarisation reaches 1 per μm at 2.35 eV, and at 3.55 eV all of them do, a spread of 1.21 eV. By axis, it is first reached at 2.35 eV along a, 3.55 eV along b and 2.39 eV along c. In between, the strongest absorption falls back to 0.20 per μm, at 3.12 eV.", "Up to 9 eV, the mean ε₂, smoothed by 0.1 eV, has peaks of 0.40 at 2.6 eV, 3.6 at 4.2 eV and 7.7 at 7.8 eV.", "The mean index rises by 0.1130 from 656 to 486 nm, for an Abbe number of 11.9, which doesn't count, since the crystal absorbs at or near those wavelengths.", "Sunlight (AM1.5G) offers 9.6 mA/cm² above the band gap of 2.26 eV, of which a film 500 nm thick on a mirror, with no reflection at its front, absorbs 6.4. With only the radiative loss of a perfect absorber with that gap, a film's efficiency would be 11.5%. That is as uncertain as the absorption near the edge.", "The shift exceeds the gap that it corrects, so the strength of the absorption near the edge is uncertain. Where that absorption is strong, the index is uncertain too, even at long wavelengths. In a magnet one shift for all transitions is crude, and those within an ion's own shell, which colour many such crystals, are missing. If p, d or f levels of Bi form a band edge, spin–orbit coupling mixes them, which can brighten a weak or forbidden transition, though not one that parity forbids, and can shrink the spread between polarisations.", "The order of its spins splits polarisations that the given structure makes alike, so the spread of the onsets is unsure, and the birefringence may owe something to that order.", "The remaining notes are on the crystal's structure and ground state.", "In our tests on oxides of tetravalent or pentavalent Cr, so narrow a gap in r²SCAN with a U was typically a quarter of HSE06's. So it may be several times too narrow, though the only one that we could set against measurement was too wide."]}, "run_times": {"this_property": ["HSE06 single point with band energies (24 atoms, 24 k-points, bands at 5 k-points, spin-polarised): 55 s on 16 vCPUs (AMD EPYC).", "r²SCAN+U single point with independent-particle optics (24 atoms, 256 k-points, 202 bands, k·p interpolation between the k-points, spin-polarised): 2.9 min on 16 vCPUs (AMD EPYC).", "r²SCAN+U single point with independent-particle optics (24 atoms, 256 k-points, 1 k-point for the optics, 52 empty bands, spin-polarised): 2.1 min on 16 vCPUs (AMD EPYC).", "Together these used 94 vCPU-minutes."]}}